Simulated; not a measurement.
{"formula": "Ca4NF5", "space_group": "Immm", "property": "band gap", "method": {"name": "HSE06, without phonons or spin–orbit coupling, but for the values that name the coupling", "program": "dft", "known_error": "In our tests on 150 semiconductors to which it gave 1 to 4 eV, HSE06 missed the measured gap by 0.3 eV on average, and was up to about 1 eV too narrow in ionic ones."}, "structure": {"cell": {"a": 3.558, "b": 6.419, "c": 13.061}, "sites": [["Ca", "4g", 0, 0.254, 0], ["Ca", "4i", 0, 0, 0.3105], ["N", "2c", 0.5, 0.5, 0], ["F", "2b", 0, 0.5, 0.5], ["F", "8l", 0, 0.2644, 0.175]], "relaxed_in": "r²SCAN", "starting_structure": "a calculated one from the Alexandria database"}, "values": {"band_gap_eV": 3.57, "gap_type": "direct", "valence_top_at": "Γ", "conduction_bottom_at": "Γ", "least_direct_gap_eV": 3.57, "band_gap_with_spin_orbit_eV": 3.57}, "ground_state": {"method": "r²SCAN", "program": "dft", "energy_above_hull_meV_per_atom": 39, "band_gap_eV": 2.77, "magnetic_order": "none"}, "notes_on_the_results": {"notes": ["Spin–orbit coupling doesn't change the gap in r²SCAN on this structure, and so is taken not to change HSE06's."]}, "run_times": {"this_property": ["HSE06 single point with band energies (10 atoms, 80 k-points, bands at 3 k-points): 17 s on 16 vCPUs (AMD EPYC).", "r²SCAN+SOC single point with band energies (10 atoms, 60 k-points, with a search for the band edges over many further k-points): 11 s on 16 vCPUs (AMD EPYC).", "Together these used 7.5 vCPU-minutes.", "Of these, the runs added for a study of the band edges with spin–orbit coupling (methods run: r²SCAN+SOC) used 2.9 vCPU-minutes.", "A calculation may also rest on runs that weren't added for it."]}}